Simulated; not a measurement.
{"formula": "Tl3GeF7", "space_group": "Cm", "property": "Bader charges", "method": {"name": "r²SCAN+rVV10, with Bader's analysis of the density", "program": "our DFT code", "known_error": "In our tests on over 100 crystals, our DFT code's and VASP's mean charges of an element differed by 0.01 e in the median, and by about 0.3 e at most, in perchlorates, where our DFT code's match a calculation with all the electrons."}, "notes": ["A Bader charge is not an oxidation state: in a salt it's usually smaller, and in an alloy it also counts how the atoms share the space.", "Our own script averages the atoms' charges, and gives any maximum of the density on a bond between two like atoms of a non-metal or metalloid to those atoms.", "The values leave out spin–orbit coupling.", "The remaining notes are on the crystal's structure and ground state.", "Without spin–orbit coupling, the gap in r²SCAN+rVV10 of a halide of Tl or Pb is typically about 10% too narrow.", "With spin–orbit coupling a gap in r²SCAN+rVV10 is usually too narrow, so it needn't be nearer the real one than the gap without."], "caution": "The crystal's structure or ground state is in some doubt; see the notes after the results.", "structure": {"cell": {"a": 8.182, "b": 7.969, "c": 6.84, "beta": 117.88}, "sites": [["Tl", "2a", 0, 0, 0], ["Tl", "4b", -0.0006, 0.2529, 0.5354], ["Ge", "2a", 0.5028, 0, 0.0592], ["F", "2a", 0.0611, 0, 0.3725], ["F", "2a", 0.3708, 0, 0.2126], ["F", "2a", 0.6399, 0, 0.9182], ["F", "4b", 0.1475, 0.3384, 0.2468], ["F", "4b", 0.3533, 0.1606, 0.8799]], "relaxed_in": "r²SCAN+rVV10", "starting_structure": "a calculated one from the Alexandria database"}, "values": {"mean_charges_e": {"Tl": 0.87, "Ge": 2.79, "F": -0.77}, "mean_basin_volumes_Å3": {"Tl": 29.5, "Ge": 5.5, "F": 14.7}}, "ground_state": {"method": "r²SCAN+rVV10", "program": "our DFT code", "energy_above_hull_meV_per_atom": 36, "magnetic_order": "none"}, "notes_on_the_results": {"notes": ["The remaining notes are on the crystal's structure and ground state.", "Another structure of this formula, one from the Materials Project in space group P4/mbm, lies 16 meV per atom below the crystal."]}, "run_times": {"this_property": ["Our DFT code, r²SCAN+rVV10 single point with Bader charges (11 atoms, 192 k-points): 6 s on 16 vCPUs (AMD EPYC)."]}}